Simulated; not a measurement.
{"material": "amorphous SiO₂/largely crystalline HfO₂ with an oxide layer of 50% La and 50% Ra", "family": "dipole layers between amorphous silica and largely crystalline hafnia", "design": {"dopant": "La", "codopant": "Ra", "share": 50}, "added_cations_1e14_per_cm2": {"La": 3.63, "Ra": 3.63}, "method": "Learned potentials made this structure. NEP89 quenched the two films, and PET-MAD relaxed them, and then, with every mass set to 25 u, melted the middle of the stack at 5000 K, held it at 3200 K for 4.5 ps, cooled it to 1400 K in 9 ps and then to 100 K, and relaxed it. r²SCAN at 500 eV (PAW, Γ point, dipole correction) then relaxed it for up to 12 steps, towards 0.12 eV/Å. Atoms tagged 0 stayed where the potentials put them, and those tagged 2 moved as one body. The undoped stacks' and crystalline oxides' values were calculated beforehand in the DFT code, with the same PAW files. A threshold shift is the vacuum step of a blank, which is the same stack with a layer of HfO₂, less this stack's.", "check_against_measurements": "This method missed its check: for six elements, differences between mean shifts were 0.32 V off, where 0.25 was allowed and predicting no change gives 0.44. That supports a large change's direction, and not its size. The other quantities are unchecked. No measured shift was compared for Ra.", "limits": "There is no silicon channel, gate metal or fixed charge, and the layer was put at the interface by hand. The potentials have no explicit long-range electrostatics. PET-MAD's energies favour large dipoles more than r²SCAN's do, so it probably exaggerates differences between layers. The slab's free faces can set its gap. The melt's height is fixed by an assumed volume for each oxide, which the added thickness mostly repeats.", "note": "This is one small glass. Its step scatters from glass to glass by 0.6 to 1.2 V, depending on the layer, so only the mean of many is a prediction. A state's shares are as the DFT code divides it among the atoms, and another division would give other shares.", "zero_of_the_shifts": "The blank only adds HfO₂ to HfO₂, which should shift nothing, yet its vacuum step lies 0.26 ± 0.05 V from that of the stack with no layer, for an unknown cause. So the zero of these shifts is unsure by about that much, and those from the blank were mostly more negative than the measured ones.", "threshold_shift_of_all_cells_V": {"mean": -1.103, "standard_error": 0.084, "cells": 127, "mean_from_the_stack_with_no_layer": -0.842}, "r2SCAN": {"vacuum_step_hafnia_less_silica_eV": -0.401, "slab_gap_eV": 3.712, "highest_filled_state_shares": {"Si": 0.0, "O": 0.94, "Hf": 0.05, "La": 0.0, "Ra": 0.01}, "lowest_empty_state_shares": {"Si": 0.0, "O": 0.44, "Hf": 0.56, "La": 0.0, "Ra": 0.0}, "threshold_shift_V": -1.621, "largest_force_left_eV_per_angstrom": 0.398, "dopants": {"La": {"effective_coordination_number": 4.36, "oxygen_bond_angstrom": 2.366, "share_of_its_oxygens_on_Si": 0.82, "share_of_its_oxygens_on_Hf": 0.24}, "Ra": {"effective_coordination_number": 6.51, "oxygen_bond_angstrom": 2.822, "share_of_its_oxygens_on_Si": 0.21, "share_of_its_oxygens_on_Hf": 0.89}}, "Si_O_Si_bridges": 40, "oxygens_on_one_Si": 16, "O_O_bonds": 0}, "structure_from_the_learned_potentials": {"cell_angstrom": [10.5, 10.5, 30.0], "elements": "Si O Si O Si O Si Si O O O Si O Si O O O Si O O O O Si O Si O O O O Si O O O O O O Si Si Si Si Si O O O O O Si O O O O O O O O O Si O O O Si Si O O O Si O Si O O Si Si O O Hf Hf O O Hf O Hf O O O O Hf Hf O Hf O Hf O O Hf O O O O O Hf O Hf O O O O Hf O O O O Hf O O Hf O O Hf Hf O O Hf O Hf Hf O Hf O O O Hf O O O Hf O O O O O O Hf Hf O O La O Ra O La O O O La O La O O Ra Ra O Ra", "tags": "010100001111110111111101100110010010111010000111100000100001010011010010121221122121122112221112211121211111221211112211122212121221221222121222111111111111111111", "positions_angstrom": [[3.743, 9.258, 7.39], [7.097, 1.527, 17.537], [0.996, 9.025, 6.549], [5.503, 2.396, 11.269], [5.669, 6.847, 7.556], [3.729, 0.395, 7.604], [1.188, 6.043, 6.229], [9.689, 3.949, 5.998], [9.485, 3.091, 14.745], [3.083, 2.127, 10.532], [9.795, 4.38, 12.47], [8.716, 1.41, 9.46], [1.462, 7.972, 10.591], [2.573, 9.844, 13.416], [6.398, 7.084, 8.982], [1.751, 6.593, 12.698], [6.965, 9.966, 12.416], [8.218, 2.141, 14.396], [0.253, 4.611, 10.067], [8.733, 0.274, 10.601], [6.997, 5.181, 10.633], [0.632, 2.294, 11.369], [3.985, 4.706, 6.351], [3.264, 8.819, 12.346], [4.31, 9.995, 15.962], [5.349, 4.508, 5.425], [6.988, 3.467, 7.259], [8.399, 0.733, 15.298], [5.716, 0.327, 15.676], [10.188, 5.199, 8.664], [9.614, 4.097, 7.625], [2.284, 0.736, 12.616], [8.946, 6.193, 8.948], [3.477, 3.138, 6.589], [0.196, 5.538, 14.857], [4.702, 2.614, 8.671], [8.39, 0.19, 12.22], [9.571, 4.601, 14.126], [4.646, 1.691, 10.116], [4.295, 1.884, 7.286], [10.097, 3.518, 11.1], [2.595, 9.152, 6.241], [4.532, 5.652, 7.601], [8.241, 4.316, 5.293], [0.747, 9.041, 8.16], [4.857, 0.119, 10.041], [7.166, 0.398, 16.405], [7.984, 7.62, 10.977], [3.325, 2.734, 15.506], [8.18, 1.117, 6.254], [0.695, 7.567, 5.882], [9.844, 1.242, 8.264], [0.072, 10.287, 6.061], [0.232, 5.026, 5.412], [1.61, 0.014, 10.143], [2.716, 5.594, 5.826], [6.854, 4.629, 6.107], [5.634, 1.477, 6.474], [7.288, 1.22, 8.665], [8.29, 1.708, 12.843], [9.772, 1.103, 6.612], [2.632, 7.417, 11.677], [5.046, 8.304, 7.054], [3.22, 8.6, 8.783], [6.82, 2.773, 14.812], [7.657, 6.437, 9.924], [6.85, 6.189, 6.617], [1.756, 9.067, 9.421], [0.929, 5.877, 7.84], [10.278, 2.436, 5.814], [1.856, 1.274, 11.136], [7.044, 1.832, 7.169], [5.328, 8.204, 21.13], [3.084, 2.972, 22.695], [5.814, 1.266, 19.184], [1.836, 6.464, 24.281], [5.939, 4.719, 24.705], [4.219, 4.75, 21.004], [0.287, 4.474, 18.68], [0.689, 4.715, 24.707], [1.836, 2.967, 24.281], [2.009, 1.67, 19.075], [8.334, 2.966, 22.695], [9.636, 1.388, 21.103], [1.428, 3.899, 17.222], [9.747, 8.215, 23.177], [7.086, 2.967, 24.281], [3.316, 0.206, 16.992], [3.293, 2.825, 20.194], [0.691, 8.215, 24.701], [4.498, 8.219, 23.177], [5.613, 9.968, 22.891], [7.154, 5.455, 20.258], [10.234, 9.783, 15.222], [9.524, 2.992, 18.807], [0.691, 1.217, 24.704], [8.333, 6.47, 22.694], [9.14, 8.123, 14.504], [4.424, 1.258, 20.885], [9.193, 6.82, 16.035], [3.132, 4.72, 24.653], [8.862, 6.515, 20.08], [0.362, 6.463, 22.891], [6.8, 2.858, 19.838], [3.279, 7.022, 19.918], [9.167, 8.29, 21.073], [7.199, 9.137, 21.047], [5.354, 9.825, 18.623], [0.364, 2.967, 22.891], [3.082, 9.966, 22.693], [5.284, 6.419, 18.294], [9.748, 4.715, 23.178], [1.749, 4.21, 20.126], [10.345, 8.465, 16.682], [2.186, 1.958, 16.966], [9.322, 5.789, 18.037], [8.383, 1.22, 24.653], [1.834, 9.965, 24.278], [6.184, 8.133, 17.634], [0.646, 0.806, 16.299], [7.668, 9.516, 17.007], [9.748, 1.218, 23.177], [5.94, 1.217, 24.706], [7.084, 6.468, 24.28], [8.562, 2.978, 20.619], [3.133, 8.217, 24.651], [5.348, 6.312, 20.248], [3.132, 1.219, 24.646], [7.342, 0.292, 20.166], [8.38, 4.718, 24.65], [4.498, 4.718, 23.178], [7.336, 6.897, 16.576], [8.383, 8.218, 24.653], [8.332, 9.969, 22.696], [2.043, 6.005, 20.895], [5.612, 2.968, 22.892], [3.083, 6.468, 22.694], [5.941, 8.22, 24.704], [9.608, 4.722, 20.987], [0.36, 9.966, 22.891], [4.63, 8.455, 16.266], [4.5, 1.217, 23.175], [7.086, 9.967, 24.282], [5.612, 6.469, 22.89], [4.28, 4.298, 13.066], [4.82, 4.642, 10.927], [9.676, 9.981, 12.906], [3.016, 9.574, 19.681], [4.402, 2.707, 18.575], [9.899, 7.59, 12.506], [8.297, 5.482, 14.524], [8.888, 2.838, 10.238], [7.362, 7.914, 19.398], [4.796, 2.218, 13.764], [3.743, 10.263, 14.428], [5.706, 8.803, 10.996], [3.976, 6.868, 11.006], [1.347, 9.155, 14.166], [2.794, 5.45, 15.058], [9.795, 0.119, 18.829], [0.501, 6.567, 19.806], [6.759, 4.266, 17.286]]}, "structure_after_r2SCAN": {"cell_angstrom": [10.5, 10.5, 30.0], "elements": "Si O Si O Si O Si Si O O O Si O Si O O O Si O O O O Si O Si O O O O Si O O O O O O Si Si Si Si Si O O O O O Si O O O O O O O O O Si O O O Si Si O O O Si O Si O O Si Si O O Hf Hf O O Hf O Hf O O O O Hf Hf O Hf O Hf O O Hf O O O O O Hf O Hf O O O O Hf O O O O Hf O O Hf O O Hf Hf O O Hf O Hf Hf O Hf O O O Hf O O O Hf O O O O O O Hf Hf O O La O Ra O La O O O La O La O O Ra Ra O Ra", "tags": "010100001111110111111101100110010010111010000111100000100001010011010010121221122121122112221112211121211111221211112211122212121221221222121222111111111111111111", "positions_angstrom": [[3.743, 9.258, 7.39], [6.982, 1.141, 17.351], [0.996, 9.025, 6.549], [5.599, 2.264, 11.228], [5.669, 6.847, 7.556], [3.729, 0.395, 7.604], [1.188, 6.043, 6.229], [9.689, 3.949, 5.998], [9.565, 2.925, 14.691], [3.176, 1.971, 10.544], [10.037, 4.208, 12.415], [8.719, 1.348, 9.457], [1.438, 7.784, 10.487], [2.559, 9.659, 13.324], [6.398, 7.084, 8.982], [1.745, 6.412, 12.628], [6.922, 9.965, 12.329], [8.327, 1.961, 14.301], [0.282, 4.546, 10.012], [8.771, 0.151, 10.523], [7.035, 5.046, 10.495], [0.72, 2.176, 11.252], [3.985, 4.706, 6.351], [3.216, 8.689, 12.186], [4.507, 9.676, 15.765], [5.349, 4.508, 5.425], [6.988, 3.467, 7.259], [8.541, 0.559, 15.198], [5.89, -0.023, 15.338], [10.188, 5.199, 8.664], [9.614, 4.097, 7.625], [2.309, 0.612, 12.618], [8.946, 6.193, 8.948], [3.477, 3.138, 6.589], [0.318, 5.229, 14.945], [4.702, 2.614, 8.671], [8.428, 0.024, 12.136], [9.745, 4.401, 14.034], [4.732, 1.597, 10.07], [4.295, 1.884, 7.286], [10.197, 3.396, 11.024], [2.595, 9.152, 6.241], [4.532, 5.652, 7.601], [8.241, 4.316, 5.293], [0.747, 9.041, 8.16], [4.955, 0.031, 9.931], [7.271, 0.09, 16.195], [7.909, 7.511, 11.022], [3.456, 2.354, 15.437], [8.18, 1.117, 6.254], [0.695, 7.567, 5.882], [9.844, 1.242, 8.264], [0.072, 10.287, 6.061], [0.232, 5.026, 5.412], [1.628, -0.117, 10.172], [2.716, 5.594, 5.826], [6.854, 4.629, 6.107], [5.634, 1.477, 6.474], [7.288, 1.22, 8.665], [8.468, 1.552, 12.75], [9.772, 1.103, 6.612], [2.594, 7.241, 11.593], [5.046, 8.304, 7.054], [3.22, 8.6, 8.783], [6.918, 2.561, 14.702], [7.635, 6.383, 9.904], [6.85, 6.189, 6.617], [1.745, 8.966, 9.422], [0.929, 5.877, 7.84], [10.278, 2.436, 5.814], [1.929, 1.143, 11.124], [7.044, 1.832, 7.169], [5.447, 7.582, 20.873], [3.092, 2.317, 22.456], [5.833, 0.888, 19.038], [1.843, 5.809, 24.042], [5.946, 4.064, 24.466], [4.146, 4.135, 20.789], [0.191, 3.852, 18.567], [0.696, 4.06, 24.468], [1.844, 2.311, 24.042], [1.999, 1.019, 18.985], [8.341, 2.311, 22.456], [9.81, 0.724, 20.913], [1.508, 3.386, 17.201], [9.755, 7.559, 22.938], [7.093, 2.312, 24.042], [3.692, -0.139, 16.957], [3.202, 2.206, 20.104], [0.699, 7.56, 24.462], [4.506, 7.563, 22.938], [5.62, 9.313, 22.652], [7.077, 5.134, 19.932], [10.259, 9.506, 15.143], [9.459, 2.33, 18.568], [0.698, 0.562, 24.465], [8.34, 5.814, 22.455], [9.202, 7.871, 14.479], [4.449, 0.678, 20.7], [9.35, 6.495, 15.956], [3.139, 4.065, 24.414], [8.863, 5.981, 19.922], [0.369, 5.808, 22.652], [6.714, 2.527, 19.669], [3.196, 6.425, 19.713], [9.2, 7.722, 20.893], [7.212, 8.727, 20.6], [5.744, 9.291, 18.77], [0.371, 2.312, 22.652], [3.09, 9.311, 22.454], [5.311, 6.128, 18.094], [9.756, 4.06, 22.939], [1.652, 3.561, 20.026], [10.469, 8.119, 16.587], [2.389, 1.537, 16.931], [9.352, 5.232, 17.82], [8.39, 0.565, 24.414], [1.842, 9.31, 24.039], [6.379, 7.719, 17.428], [0.866, 0.391, 16.194], [7.814, 9.196, 16.72], [9.756, 0.562, 22.938], [5.948, 0.562, 24.467], [7.092, 5.812, 24.041], [8.529, 2.169, 20.376], [3.14, 7.562, 24.412], [5.222, 5.752, 20.026], [3.14, 0.563, 24.407], [7.461, 0.122, 20.133], [8.387, 4.063, 24.41], [4.506, 4.063, 22.939], [7.446, 6.47, 16.36], [8.391, 7.562, 24.414], [8.34, 9.313, 22.456], [2.007, 5.366, 20.714], [5.619, 2.312, 22.653], [3.09, 5.812, 22.455], [5.948, 7.564, 24.465], [9.484, 4.015, 20.705], [0.367, 9.311, 22.652], [4.848, 8.151, 16.072], [4.508, 0.562, 22.936], [7.094, 9.312, 24.043], [5.619, 5.814, 22.651], [4.367, 4.062, 13.132], [4.885, 4.517, 11.063], [9.628, 9.704, 12.823], [3.195, 9.01, 19.436], [4.278, 2.222, 18.442], [9.85, 7.268, 12.486], [8.515, 5.41, 14.135], [8.928, 2.76, 10.238], [7.753, 7.59, 19.001], [4.886, 1.937, 13.705], [3.762, 9.973, 14.334], [5.667, 8.699, 11.006], [3.952, 6.692, 10.94], [1.323, 8.95, 14.01], [2.94, 5.048, 15.188], [10.04, -0.51, 18.674], [0.459, 5.886, 19.642], [6.885, 3.903, 17.235]]}, "run_times": ["melt and quench of 2 cells with the learned potential PET-MAD, 64 runs (162 atoms): 2,928 to 5,736 s each on 4 vCPUs (AMD EPYC, Intel Xeon).", "r²SCAN relaxation, 128 runs (162 atoms): 255 to 2,929 s each on 16 vCPUs (AMD EPYC, Intel Xeon).", "HSE06 single point, 4 runs (162 atoms): 498 to 577 s each on 16 vCPUs (AMD EPYC)."]}